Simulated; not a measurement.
{"material": "R-3c AlF₃(01-12) on Fm-3m TaC(100)", "what": "A dielectric film's permittivity, and the inverse capacitance of its ideal interface, calculated in r²SCAN+rVV10", "check_against_measurements": "The interface capacitance from this method failed its check against measurements, so it is only an ideal, abrupt interface's and shouldn't be taken for a real device's. On six measured capacitors it did worse than guessing, being about 60 m²/F too low for two of amorphous Al₂O₃, for which sapphire stood in, and from 7 too low to 9 too high for the others. The permittivities were far better than guessing, but also missed the bars that were set beforehand: the static one through a few crystals with soft modes, and the electronic one narrowly.", "cell": {"method": "Both lattices are from r²SCAN+rVV10 in VASP, and the electrode is strained to fit the film. This is the pair's smallest fit, whose faces needn't be those that would grow. The learned potential PET-MAD, with D3's dispersion, relaxed 32 placings and chose the endings and how the two lie. r²SCAN+rVV10 in our DFT code then relaxed the stack to 0.01 eV/Å, within any symmetry that it nearly had, and with the electrode's last 3 Å held where that potential left it. The DFT runs have no spin. It wasn't searched for unstable modes, and nothing tests whether the two would react.", "film": {"bulk_lattice_lengths_A": [4.795, 4.795, 12.48], "atoms": 112, "thickness_between_outer_atoms_A": 24.3, "plane_at_the_interface_before_relaxing": "2 F"}, "electrode": {"bulk_lattice_lengths_A": [4.455, 4.455, 4.455], "atoms": 50, "thickness_between_outer_atoms_A": 9.2, "plane_at_the_interface_before_relaxing": "5 Ta and 5 C", "strain_in_the_plane": "+0.3% and −3.7%"}, "shortest_distance_across": "2.23 Å, from the electrode's Ta to the film's F"}, "definitions": "The permittivity is along the film's normal. For a film of thickness t, 1/C per area is t/(ε ε₀) plus this one interface's inverse capacitance, and a capacitor's other interface adds its own. t counts from where the film would begin if all its atoms had the density of its middle, and each Å by which that plane is moved into the film adds 11.29/ε m²/F. A negative value only means that the film acts thinner than t. The added oxide thickness is the same quantity in Å of SiO₂. The electrode's imperfect screening is included. A small part of that, the Fermi level's rise within its bands, was worked out from its levels outside the program. Here t counts from 1.96 Å above the electrode's highest atom. Our DFT code's own output counts t from the input's dielectric_boundary, midway between the two sides, and lacks that small part, so it prints another value.", "with_relaxed_ions": {"method": "r²SCAN+rVV10, on 4×4 k-points with 0.15 eV of Gaussian smearing. A charged sheet over the film draws in 3×10¹² holes per cm², and the values come from a straight line through the potential's change in the film. The ions relax in its field, at 0 K, with the film free along its normal and in shear but clamped in its plane. Constant forces cancel those that the first relaxation left. Electrons were tried first, with frozen ions, and gave no value.", "program": "Our DFT code (PAW, 500 eV)", "known_error": "The permittivity was a median of 4% from measurements at room temperature, on 39 crystals, but four of the five measured above 30 came out 18 to 110% too high. The inverse capacitance failed its check, and in trials on about 40 stacks a thicker film, a tighter relaxation or an electrode's finer k-mesh moved it by up to 0.8 m²/F, but for one that then fell into another structure.", "errors_from_the_lines_bend_and_any_leak_alone": {"permittivity": 0.03, "inverse_capacitance_m2_per_F": 0.2}, "static_permittivity": 4.87, "inverse_interface_capacitance_m2_per_F": -4.8, "added_oxide_thickness_A": -1.6}, "with_frozen_ions": {"method": "r²SCAN+rVV10, on 4×4 k-points with 0.15 eV of Gaussian smearing. A charged sheet over the film draws in 3×10¹² holes per cm², and the values come from a straight line through the potential's change in the film. The ions are frozen. Electrons were tried first, with frozen ions, and gave no value.", "program": "Our DFT code (PAW, 500 eV)", "known_error": "The permittivity was 5% too high on average, against 36 measured crystals. This inverse capacitance wasn't compared with measurements. A k-mesh twice as fine moved it by up to 0.3 m²/F on ten electrodes. VASP repeated it within 0.5 on five of the six stacks that had a value in both codes.", "errors_from_the_lines_bend_and_any_leak_alone": {"permittivity": 0.003, "inverse_capacitance_m2_per_F": 0.1}, "electronic_permittivity": 1.98, "inverse_interface_capacitance_m2_per_F": -2.8, "added_oxide_thickness_A": -1.0}, "bulk_crystal": {"method": "The dielectric response of the film's bulk crystal in r²SCAN+rVV10, along the film's normal, at 0 K and in a fixed cell", "program": "our DFT code", "known_error": "Against measurements, the electronic value was 5% too high on average (41 crystals). The static one was a median of 5% off (43), but up to 60% too high where a mode is soft, and over three times too high in rutile.", "pressure_at_this_lattice_GPa": 0.3, "static_permittivity": 4.84, "electronic_permittivity": 1.98}, "structure": {"about": "As relaxed above. The first 112 atoms are the film's.", "cell_in_the_plane_A": [[4.795, 4.997], [-4.795, 4.997]], "symbols": "F F F Al Al F F F F F F Al Al F F F F F F Al Al F F F F F F Al Al F F F F F F Al Al F F F F F F Al Al F F F F F F Al Al F F F F F F Al Al F F F F F F Al Al F F F F F F Al Al F F F F F F Al Al F F F F F F Al Al F F F F F F Al Al F F F F F F Al Al F F F Ta C Ta C Ta C Ta C Ta C Ta C Ta C Ta C Ta C Ta C Ta C Ta C Ta C Ta C Ta C Ta C Ta C Ta C Ta C Ta C Ta C Ta C Ta C Ta C Ta C", "positions_A": "1.82 3.77 41.45; 3.81 4.75 40.08; -1.38 7.20 40.12; 2.34 3.68 39.87; -0.09 6.16 39.53; 0.94 2.57 39.39; -3.44 5.17 39.38; -0.63 6.08 37.89; 2.79 3.58 38.03; 1.35 2.00 36.59; 0.87 4.51 36.59; -0.08 5.98 36.18; 2.32 3.48 36.28; 3.27 4.96 35.86; -1.04 7.47 35.87; 1.83 3.38 34.52; 0.42 0.88 34.48; 3.76 4.29 33.12; -1.53 6.79 33.13; 2.31 3.28 32.79; -0.09 5.78 32.76; 0.87 2.27 32.42; 1.36 4.76 32.42; -0.58 5.68 31.04; 2.80 3.18 31.05; 1.36 1.59 29.67; 0.87 4.09 29.66; -0.09 5.57 29.31; 2.31 3.08 29.31; 3.27 4.56 28.96; -1.04 7.06 28.96; 1.83 2.98 27.58; -4.39 5.47 27.59; -1.04 8.89 26.21; -1.53 6.39 26.20; 2.32 2.88 25.84; -0.09 5.37 25.86; 0.87 1.86 25.50; 1.36 4.36 25.50; -0.57 5.29 24.13; -1.99 7.78 24.11; -3.43 6.20 22.78; 0.87 3.69 22.76; -0.11 5.16 22.41; 2.31 2.68 22.36; 3.27 4.18 22.04; -1.04 6.65 22.02; 1.83 2.58 20.61; -4.32 5.16 20.72; -1.08 8.64 19.44; -1.60 5.94 19.23; -2.43 7.53 18.83; -0.06 0.05 19.06; 0.88 1.47 18.49; 1.27 3.98 18.50; -1.60 7.64 17.34; -2.97 3.77 41.45; -0.98 4.75 40.08; -1.38 2.20 40.12; -2.46 3.68 39.87; -0.09 1.16 39.53; 0.94 7.57 39.39; 1.36 5.17 39.38; -0.63 1.08 37.89; -2.01 3.58 38.03; 1.35 6.99 36.59; -3.92 4.51 36.59; -0.08 0.98 36.18; -2.48 3.48 36.28; -1.53 4.96 35.86; -1.04 2.47 35.87; -2.97 3.38 34.52; 0.42 5.88 34.48; -1.04 4.29 33.13; -1.53 1.79 33.13; -2.49 3.28 32.79; -0.09 0.78 32.76; 0.87 7.26 32.42; -3.44 4.76 32.42; -0.58 0.68 31.04; -2.00 3.18 31.05; 1.36 6.59 29.67; -3.93 4.09 29.67; -0.08 0.58 29.31; -2.48 3.08 29.32; -1.53 4.56 28.96; -1.04 2.06 28.96; 1.82 7.98 27.58; 0.40 5.47 27.58; -1.04 3.89 26.19; 3.26 6.39 26.21; -2.49 2.87 25.85; -0.08 0.38 25.86; 0.86 6.86 25.50; -3.44 4.36 25.50; 4.21 5.28 24.14; -2.02 2.76 24.11; 1.35 6.18 22.68; 0.85 8.68 22.74; -0.08 0.19 22.43; -2.50 2.68 22.36; -1.56 4.17 22.07; -1.04 1.67 22.04; 1.88 7.63 20.61; 0.33 4.94 20.68; -1.13 3.52 18.96; 3.28 6.03 19.21; 2.19 7.46 18.80; -0.13 4.96 18.98; 0.70 6.46 18.75; -3.59 3.97 18.51; 2.35 7.10 17.16; -1.02 7.90 6.24; -0.06 5.90 6.00; -0.06 5.90 8.39; -1.98 4.90 8.31; -1.02 7.90 10.57; -0.07 5.90 10.61; -0.04 5.93 12.85; -1.03 7.91 12.82; -1.03 7.89 15.00; -0.07 5.89 15.25; 1.86 6.90 6.24; 2.82 4.90 6.00; 2.81 4.90 8.39; 0.90 3.90 8.31; 1.85 6.90 10.57; 2.82 4.90 10.60; 2.80 4.92 12.83; 1.87 6.89 12.80; 1.86 6.91 14.99; 2.82 4.90 15.14; -1.98 4.91 6.24; -1.02 2.91 6.00; -1.02 2.90 8.39; 1.85 6.90 8.31; -1.98 4.90 10.57; -1.02 2.90 10.59; -1.06 2.92 12.81; -1.98 4.91 12.82; -1.98 4.91 14.93; -1.00 2.90 15.05; 0.90 3.91 6.24; -2.94 6.90 6.00; -2.94 6.90 8.39; -0.06 0.90 8.31; 0.90 3.91 10.56; -2.94 6.90 10.59; -2.90 6.89 12.81; 0.89 3.89 12.82; 0.89 3.90 14.93; -2.96 6.91 15.08; -0.06 0.91 6.24; 0.90 8.90 6.00; 0.90 8.90 8.39; -1.02 7.90 8.31; -0.07 0.90 10.56; 0.90 8.90 10.60; 0.88 8.85 12.84; -0.05 0.91 12.83; -0.06 0.90 14.93; 0.91 8.91 15.19"}, "run_times": ["structure search with the learned potential PET-MAD and D3 (162 atoms): 971 s on 16 vCPUs (AMD EPYC).", "r²SCAN+rVV10 relaxation of the stack in our DFT code (162 atoms): 372 s on 32 vCPUs (AMD EPYC).", "r²SCAN+rVV10 gating of the stack with frozen ions in our DFT code, 2 runs (162 atoms): 608 to 697 s each on 16 vCPUs (AMD EPYC).", "r²SCAN+rVV10 gating of the stack with relaxed ions in our DFT code (162 atoms): 1,689 s on 32 vCPUs (AMD EPYC).", "r²SCAN+rVV10 dielectric response of the bulk crystal in our DFT code (8 atoms): 24 s on 16 vCPUs (AMD EPYC)."]}